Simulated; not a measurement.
{"formula": "TlCrHfSe4", "space_group": "P2/m", "property": "orbital make-up of the electronic states", "method": {"name": "r²SCAN+rVV10, with Löwdin's projections of the states", "program": "our DFT code", "known_error": "In our tests on 61 crystals, our DFT code and VASP agreed within 0.05 eV on a centre and 1 point on a share nine times in ten, but another choice of orbitals often changes a share by 10 to 60% of itself, and typically moves a centre by 0.1 eV, or by 0.3 for an early metal's d and 0.7 for a metal's p."}, "notes": ["Our DFT code projects the states on free atoms' orbitals, made orthogonal by Löwdin's method, and our own script averages over energy, so counts and shares are approximate.", "A shell's centre is the mean energy of the middle 80% of its filled states, over all its element's atoms, and its marks are the means around their 10% and 90% points. Its count includes its share of the bonds, so a formally empty shell has one too.", "Energies are from the valence-band top, and states are counted down to −17 eV. A shell may have gaps between its marks, so its centre is a mean and needn't be a level. Weight in a distant band can pull a mark far out, and the centre too.", "The shares of the highest filled and the lowest empty state are means over any states that are degenerate with them. Those within 0.3 eV can differ, since a flatter band nearby can outweigh that state.", "The rest of the states lies in shells that aren't named, such as most elements' outer s, or in no orbital, as between the atoms. Most metals' empty p shells aren't projected on, so their neighbours' counts and shares take in part of that weight.", "These states are calculated without spin–orbit coupling, which would split Hf 5d, Se 4p and Tl 6p.", "The remaining notes are on the crystal's structure and ground state.", "Without a U, the gap in r²SCAN+rVV10 of a compound with moments on an open d shell can be several times too narrow.", "With spin–orbit coupling a gap in r²SCAN+rVV10 is usually too narrow, so it needn't be nearer the real one than the gap without.", "r²SCAN+rVV10 can choose the wrong magnetic order, or give one to a crystal that really has none."], "structure": {"cell": {"a": 6.386, "b": 3.762, "c": 7.9, "beta": 91.41}, "sites": [["Tl", "1a", 0, 0, 0], ["Cr", "1c", 0, 0, 0.5], ["Hf", "1h", 0.5, 0.5, 0.5], ["Se", "2m", 0.3337, 0, 0.693], ["Se", "2n", 0.1481, 0.5, 0.3166]], "relaxed_in": "r²SCAN+rVV10", "starting_structure": "a calculated one, made by putting other elements into a structure from the Materials Project or the Crystallography Open Database and relaxing it with the learned potential PET-OMat"}, "values": {"filled_shells": {"Tl 6s": {"electrons_per_atom": 1.9, "centre_eV": -4.88, "lower_mark_eV": -6.4, "upper_mark_eV": -1.6}, "Tl 6p": {"electrons_per_atom": 0.9, "centre_eV": null, "lower_mark_eV": null, "upper_mark_eV": -1.5}, "Cr 3d": {"electrons_per_atom": 4.7, "centre_eV": -2.23, "lower_mark_eV": -4.5, "upper_mark_eV": -1.0}, "Hf 5d": {"electrons_per_atom": 2.6, "centre_eV": null, "lower_mark_eV": null, "upper_mark_eV": -1.7}, "Se 4p": {"electrons_per_atom": 4.6, "centre_eV": -2.75, "lower_mark_eV": -4.7, "upper_mark_eV": -1.0}}, "shares_within_0.3_eV_of_the_valence_band_top_percent": {"Se 4p": 85, "Cr 3d": 5, "Tl 6s": 5, "Hf 5d": 2, "Tl 6p": 1, "the rest": 2}, "shares_within_0.3_eV_of_the_conduction_band_bottom_percent": {"Hf 5d": 47, "Cr 3d": 21, "Tl 6p": 16, "Se 4p": 10, "the rest": 6}, "shares_of_the_highest_filled_state_percent": {"Se 4p": 95, "Tl 6s": 3, "the rest": 2}, "shares_of_the_lowest_empty_state_percent": {"Hf 5d": 65, "Tl 6p": 19, "Cr 3d": 7, "Se 4p": 5, "the rest": 3}}, "ground_state": {"method": "r²SCAN+rVV10", "program": "our DFT code", "energy_above_hull_meV_per_atom": 17, "magnetic_order": "antiferromagnetic"}, "notes_on_the_results": {"notes": ["Part of Tl 6p lies far down, among the s bands, which pull its lower mark down to −13.1 eV, and can pull its centre too, which comes out at −5.13 eV, so neither is given as a value.", "Part of Hf 5d lies far down, among the s bands, which pull its lower mark down to −11.1 eV, and can pull its centre too, which comes out at −3.76 eV, so neither is given as a value."]}, "run_times": {"this_property": ["Our DFT code, r²SCAN+rVV10 single point with density of states (14 atoms, 72 k-points, 540-point k-mesh for the density of states, spin-polarised): 37 s on 16 vCPUs (AMD EPYC)."]}}